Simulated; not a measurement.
{"series": "Bi adatoms on faces of Rh", "what_changes": "the face", "about": "These values are gathered from the members' own records, and the series may have further members that aren't given here. A pair of members is compared in the methods that have both. The methods disagree on it if two put it in opposite orders, each by more than any stated margin, and it's otherwise too close to tell if one is within that margin. Signs are counted likewise. A percentage is null where the mean size is within the margin. Agreement between methods doesn't show that they're right.", "quantities": [{"quantity": "barrier for hopping, in the easiest direction, in eV", "methods_and_checks": ["Plane-wave PAW in the DFT code. Sites and paths were searched on a learned potential that was corrected to each member's first method, and were converged in every semilocal one, while any hybrid's values are single points. A barrier for hopping is the highest saddle on the lowest route that was found from the adatom's lowest site to a copy of it, less that site's energy. On flat faces, mostly of metals, r²SCAN+rVV10's barriers have a median error of 26% against 87 measurements, which misses our mark of 20%."], "members": [{"member": "Rh(100)", "note": "Its own record lists a doubt.", "r²SCAN+rVV10": 0.903, "PBEsol": 0.901, "RPBE": 0.789}, {"member": "Rh(110)", "note": "Its own record lists a doubt.", "PBEsol": 0.547, "r²SCAN+rVV10": 0.495, "RPBE": 0.47}, {"member": "Rh(111)", "note": "Its own record lists a doubt.", "PBEsol": 0.167, "r²SCAN+rVV10": 0.178, "RPBE": 0.158}], "agreement": {"margin": 0.02, "all methods": {"on_each_member's_sign": {"agree": 3, "disagree": 0}, "on_each_pair's_order": {"agree": 3, "disagree": 0}}, "PBEsol against r²SCAN+rVV10": {"on_each_member's_sign": {"agree": 3, "disagree": 0}, "on_each_pair's_order": {"agree": 3, "disagree": 0}, "mean_difference": 0.013, "mean_absolute_difference_as_percent_of_the_mean_size": 4.1, "mean_absolute_difference_in_changes_between_members_as_percent_of_their_mean_size": 8.7}, "RPBE against r²SCAN+rVV10": {"on_each_member's_sign": {"agree": 3, "disagree": 0}, "on_each_pair's_order": {"agree": 3, "disagree": 0}, "mean_difference": -0.053, "mean_absolute_difference_as_percent_of_the_mean_size": 10.1, "mean_absolute_difference_in_changes_between_members_as_percent_of_their_mean_size": 13.0}}}, {"quantity": "adsorption energy, in eV", "methods_and_checks": ["Plane-wave PAW in the DFT code. Sites and paths were searched on a learned potential that was corrected to each member's first method, and were converged in every semilocal one, while any hybrid's values are single points. An adsorption energy is from the clean slab and the free atom, and is negative where the atom binds. Against 26 measured adsorption energies of metal atoms, nearly all on metals, r²SCAN+rVV10's median error is 26% (0.53 eV; always guessing the measured median gives 15%), and it binds too strongly in 21. That misses our mark of 10%."], "members": [{"member": "Rh(100)", "note": "Its own record lists a doubt.", "r²SCAN+rVV10": -5.039, "PBEsol": -5.293, "RPBE": -4.195}, {"member": "Rh(110)", "note": "Its own record lists a doubt.", "PBEsol": -5.331, "r²SCAN+rVV10": -4.879, "RPBE": -4.158}, {"member": "Rh(111)", "note": "Its own record lists a doubt.", "PBEsol": -4.648, "r²SCAN+rVV10": -4.335, "RPBE": -3.63}], "agreement": {"margin": 0.02, "all methods": {"on_each_member's_sign": {"agree": 3, "disagree": 0}, "on_each_pair's_order": {"agree": 2, "disagree": 1}}, "PBEsol against r²SCAN+rVV10": {"on_each_member's_sign": {"agree": 3, "disagree": 0}, "on_each_pair's_order": {"agree": 2, "disagree": 1}, "mean_difference": -0.34, "mean_absolute_difference_as_percent_of_the_mean_size": 7.1, "mean_absolute_difference_in_changes_between_members_as_percent_of_their_mean_size": 28.1}, "RPBE against r²SCAN+rVV10": {"on_each_member's_sign": {"agree": 3, "disagree": 0}, "on_each_pair's_order": {"agree": 3, "disagree": 0}, "mean_difference": 0.757, "mean_absolute_difference_as_percent_of_the_mean_size": 15.9, "mean_absolute_difference_in_changes_between_members_as_percent_of_their_mean_size": 19.7}}}]}